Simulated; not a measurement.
{"film": "amorphous In–Zn oxide (In:Zn = 2:1)", "defect": "one added H", "method": "Plane-wave PAW DFT in VASP 6.6.1, with the potentials In_d, Ga_d_GW, Zn, O and H, at 450 eV, in a periodic amorphous cell of about 72 metal atoms, made self-consistent at the one k-point (¼, ¼, ¼). Each run begins with a rough one in PBEsol, which in a charged cell gives a BRMIX warning, as it starts from neutral atoms. Every run is a single point at a structure that r²SCAN relaxed in our DFT code, in a cell that a learned potential had quenched. A defect's structure is a minimum from a search about one site. It needn't be the lowest there, nor its charge the stable one. The cell has one defect for about 100 O, and a uniform background cancels any charge. Its O are matched to the perfect film's by the least movement, which also names any vacant site, and a distance from the defect is from the nearest of that site and its H. r²SCAN and LAK are meta-GGAs, and HSE06 is a screened hybrid. A shift is a core electron's binding energy, as XPS sees it, less its element's mean in the perfect cell. An initial-state shift has no hole, and is that of the depth of r²SCAN's 1s level, for the metals too. A shift with the hole comes from the cost in total energy of taking an electron from one atom's O 1s, In 3d, Ga 2p or Zn 2p shell and out of the cell, while the valence electrons relax, without spin, and the atoms and the other core electrons are held. That cost less the 1s level's depth is set against its mean over eight O, or two atoms of that metal, drawn at random from the perfect cell, and the difference is added to the initial-state shift. A defect's cell is aligned with the perfect one on the levels of the half of the atoms that lie furthest from the defect. The atoms described are any hydroxyl's O, the nearest metal to any H on metal and, where electrons are trapped, the nearby metal or pair of metals whose spheres gain most s electrons in r²SCAN. Beside an H, those must also match the metals that hold the electrons in our DFT code. If that leaves no O or no metal, the most changed one is added, which is that within 4 Å whose 1s level the defect moves most, up or down. In, Ga and Zn count as bonded to O within 2.65, 2.35 and 2.5 Å, and to H within 2.45, 2.2 and 2.25, and H to O within 1.3.", "film's_making": "The film is modelled by 8 cubic, periodic and stoichiometric cells of 168 atoms, with no surface and no hydrogen of their own. A learned potential cooled each from a melt, at 30 K/ps from 1,900 to 700 K, at no pressure. Most compositions were cooled more slowly, but those like this one then tend to crystallise. r²SCAN relaxed the cells to zero pressure, though a cube keeps a shear stress of about 1 GPa, and aged them: it put a vacancy (neutral, and +2) or a proton at each O, or a hydride beside each metal atom, relaxed, undid that and relaxed again, and kept any form that was over 0.04 eV lower with no O–O or metal–metal bond. A wider search can still find lower ones. A sputtered or ALD film isn't made so, and its structure may differ.", "known_errors": "An initial-state shift can have the wrong sign beside a defect: in our first 450 or so defects, r²SCAN's hole added 0.4 to 1.0 eV at a hydroxyl, and took 0.3 to 1.0 eV from a metal with trapped electrons, 0.2 ± 0.1 from a hydride's metal and 0.1 ± 0.2 from an O beside a vacancy. Beside a charged defect that was alone, with no free carriers, the shifts would be roughly 0.2 eV higher for each positive charge and lower for each negative one, which can be 100% of them, and that isn't added. The few drawn atoms leave the zero of the shifts with a hole unsure by about 0.04 eV, or 8% of a shift of 0.5 eV. In five defects' cells, a cutoff of 600 eV or four k-points moved r²SCAN's shifts by at most 0.01 eV, or 2% of their mean size. Between gases, such shifts were within about 5% of those of PySCF with all electrons, though each metal had only two or three gases. No larger cell was tried, and no second code has repeated a film.", "lab_check": "Against hydroxyls' measured O 1s shifts in eight crystalline hydroxides and oxyhydroxides, r²SCAN's were 14% (0.16 eV) off on average, mostly too small, which passes our bar of 25%. LAK's and HSE06's were 12% off. In amorphous InGaZnO₄, ZnGa₂O₄ and ZnAl₂O₄, seven separations of O 1s from a metal's line, less the same in that metal's own oxide, were 92% (0.23 eV) off in r²SCAN, which misses that bar, though the sources themselves scatter by 0.1 to 0.3 eV. The shifts of metal–metal bonds in GaSe and InSe had the right sign and were 33% too small, but are too few for a test. No shift at a vacancy or a hydride was checked.", "series": "XPS shifts: added H atoms in amorphous In–Zn oxide (In:Zn = 2:1)", "cell": {"name": "cell 1, site 108", "atoms_with_no_defect": "In48 Zn24 O96", "side_Å": 13.05, "film's_density_g/cm³": 6.48}, "charge": "−1", "hydrogen_is": "H on metal", "atoms_within_4_Å_of_the_defect_or_described_below,_by_their_numbers_in_this_cell,_xyz_in_Å": "H 168: 0.00 0.00 0.00; Zn 69: -0.73 -1.12 -0.90; Zn 51: -1.10 1.31 0.31; O 149: 1.73 -0.45 1.84; O 133: -2.28 -0.03 1.31; O 161: 0.21 2.40 -1.12; O 88: 0.86 -2.31 -1.13; O 108: -0.92 0.00 -2.63; O 155: 0.02 2.41 1.54; In 30: 0.93 1.16 -2.58; O 92: 2.70 0.78 -1.39; O 158: -2.36 -2.13 -0.83; Zn 58: 1.28 -3.00 0.62; In 46: 1.09 1.21 2.93; O 97: -2.42 2.15 -0.89; In 23: 3.40 0.17 0.67; In 21: -1.63 -1.59 2.66; In 8: 1.59 3.11 0.23; O 111: -0.01 -2.83 2.20; In 19: 2.66 -1.43 -1.98; O 85: 2.77 1.99 1.59; Zn 66: -2.60 1.00 -2.54; O 93: 1.52 -0.61 -3.59", "about_this_form": ["This form came from a search for H on metal, which usually isn't the lowest at this charge: in r²SCAN a hydroxyl beside a metal–metal bond is often lower."], "atoms": [{"line": "O 1s of atom 111", "is": "the most changed O within 4 Å", "neighbours_(and_how_many_O_each_metal_has)": "Zn at 2.05 Å (4 O), In at 2.10 Å (5 O), In at 2.30 Å (6 O), In at 2.35 Å (6 O)", "from_the_defect_Å": 3.59, "in_the_perfect_film": "Zn at 2.05 Å (4 O), In at 2.11 Å (5 O), In at 2.27 Å (6 O), In at 2.28 Å (6 O)", "moved_from_there_Å": 0.16, "initial-state_shift_in_r²SCAN_eV": 0.22, "of_which_the_change_from_the_perfect_film_eV": 0.18, "shift_with_the_hole_eV": {"r²SCAN": 0.08, "LAK": 0.11, "HSE06": 0.08}}, {"line": "Zn 2p of atom 69", "is": "the nearest metal to an H on metal", "neighbours": "O at 1.92, 1.99 and 2.07 Å; H at 1.61 Å; nearest metal Zn at 2.74 Å", "from_the_defect_Å": 1.61, "in_the_perfect_film": "O at 1.95, 1.96, 1.97 and 2.04 Å; nearest metal Zn at 3.05 Å", "moved_from_there_Å": 0.23, "initial-state_shift_in_r²SCAN_eV": 0.53, "of_which_the_change_from_the_perfect_film_eV": 0.61, "shift_with_the_hole_eV": {"r²SCAN": 0.07, "LAK": 0.04, "HSE06": 0.04}}], "other_atoms_within_4_Å": {"columns": "the atom (and its neighbours), its distance from the defect in Å, its initial-state shift in r²SCAN, and the change in that from the perfect film, in eV", "rows": ["Zn 51 (4 O and 1 H, was 5 O) 1.74 -0.11 0.36", "O 149 (In3) 2.57 -0.18 0.03", "O 133 (In3Zn, was InZn2) 2.63 -0.24 -0.03", "O 161 (In2Zn2) 2.66 -0.50 -0.16", "O 88 (In2Zn2) 2.71 0.23 -0.04", "O 108 (In2Zn2) 2.79 0.10 -0.10", "O 155 (In3Zn) 2.86 -0.12 0.10", "In 30 (5 O) 2.97 -0.13 0.01", "O 92 (In4) 3.13 0.14 0.04", "O 158 (In2Zn2) 3.28 0.03 0.07", "Zn 58 (4 O) 3.32 0.14 0.03", "In 46 (6 O) 3.35 0.14 0.04", "O 97 (InZn3) 3.36 -0.25 -0.01", "In 23 (6 O) 3.47 0.02 0.15", "In 21 (5 O) 3.50 0.55 0.16", "In 8 (5 O) 3.50 -0.47 0.05", "In 19 (6 O) 3.61 -0.07 0.01", "O 85 (In4) 3.76 0.15 0.10", "Zn 66 (4 O) 3.77 -0.07 -0.02", "O 93 (In3) 3.95 -0.15 -0.04"]}, "initial-state_shifts_in_r²SCAN_of_the_cell's_96_O": {"mean_change_from_the_perfect_film_of_the_12_within_4_Å_eV": 0.01, "greatest_eV": {"here": 0.65, "at_the_same_sites_in_the_perfect_film": 0.78}, "number_over_+0.8_eV": {"here": 0, "at_the_same_sites_in_the_perfect_film": 0}}, "rough_addition_to_the_shifts_beside_the_defect_if_it_were_alone,_with_no_background_or_free_carriers,_as_a_point_charge_in_the_film's_calculated_static_permittivity_eV": -0.18, "mean_seconds_for_one_hole_on_16_vCPUs,_with_the_last_two_starting_from_r²SCAN's_orbitals": {"the start in PBEsol": 206, "r²SCAN": 351, "LAK": 391, "HSE06": 1733}, "run_times": ["r²SCAN ground state, with core levels and field gradients, in VASP, 2 runs (168 to 169 atoms): 677 to 947 s each on 16 vCPUs (AMD EPYC).", "single points with a core hole in r²SCAN, then LAK, then HSE06, in VASP, 2 runs (169 atoms): 2,652 to 2,714 s each on 16 vCPUs (Intel Xeon).", "LAK ground state, with core levels and field gradients, in VASP (169 atoms): 842 s on 16 vCPUs (AMD EPYC).", "HSE06 ground state, with core levels and field gradients, in VASP (169 atoms): 3,449 s on 16 vCPUs (Intel Xeon)."]}